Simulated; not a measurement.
{"formula": "CaAg2Al", "space_group": "Pnma", "property": "electric field gradients and quadrupole couplings", "method": {"name": "r²SCAN", "program": "dft", "known_error": "In our tests on 74 crystals, 83 quadrupole couplings of various elements lay typically 10% from the measured ones, and within 25% four times in five, though small ones can be far off."}, "notes": ["The gradients are for atoms at rest. Vzz is the tensor's principal value of largest size. A coupling is the size of eQVzz/h, for the isotope's tabulated quadrupole moment Q (Stone, IAEA, INDC(NDS)-0833, 2021)."], "caution": "Some of these results are doubtful; see the notes after them.", "structure": {"cell": {"a": 7.741, "b": 7.239, "c": 6.012}, "sites": [["Ca", "4c", 0.0281, 0.25, 0.1474], ["Ag", "8d", 0.1748, 0.054, 0.5847], ["Al", "4c", 0.3735, 0.25, 0.85]], "relaxed_in": "r²SCAN", "starting_structure": "a calculated one from the Alexandria database"}, "values": {"sites": {"Ca": {"Vzz_1e21_V_per_m2": 1.42, "asymmetry": 0.7, "isotope": "43Ca", "quadrupole_coupling_size_MHz": 1.4, "highest_NQR_line_MHz": 0.284}, "Ag": {"Vzz_1e21_V_per_m2": -9.06, "asymmetry": 0.82}, "Al": {"Vzz_1e21_V_per_m2": 1.88, "asymmetry": 0.1, "Vzz_axis": "at 68° to its shortest bond (to Ag)", "isotope": "27Al", "quadrupole_coupling_size_MHz": 6.65, "highest_NQR_line_MHz": 1.99}}}, "ground_state": {"method": "r²SCAN", "program": "dft", "energy_above_hull_meV_per_atom": 6, "magnetic_order": "none"}, "notes_on_the_results": {"notes": ["Among the atoms of Al, Vzz lies along 2 different directions.", "By Löwdin's projections, Al's p orbital along the axis of Vzz holds 0.88 electrons, and the two across it 1.02 each on average. These counts move charge from anions to cations, so they compare only between sites with like neighbours, and to about 0.03 electron. In our tests an imbalance of under 0.2 electron followed the gradient poorly.", "At Ca and Ag, a coarser mesh of k-points may change the gradient by up to a quarter, or by 0.04 × 10²¹ V/m² where it is small.", "Where the asymmetry is near 1, Vzz's sign and axis say little."]}, "run_times": {"this_property": ["r²SCAN single point with electric field gradients, 2 runs (16 atoms): 14 s (280 k-points) and 19 s (588 k-points) on 16 vCPUs (AMD EPYC).", "r²SCAN single point (16 atoms, 280 k-points): 20 s on 16 vCPUs (AMD EPYC).", "Together these used 14 vCPU-minutes."]}}